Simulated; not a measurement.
{"formula": "SI2O6", "space_group": "C2/c", "property": "point defect", "of": {"defect": "interstitial Cu"}, "method": {"name": "r²SCAN+rVV10 supercell at one k-point, searched from several starting structures in PBEsol, relaxed in VASP, given its energies by single points in our DFT code, corrected for its size, and set against HSE06's band edges", "program": "VASP 6.6.1 for the supercells' structures, with our DFT code for their energies, our DFT code for the band edges and the permittivity, and pydefect 0.10.1 for the correction", "known_error": "Twenty-nine levels of Ti to Cu, nearly all in tetrahedral semiconductors, were 0.2 eV from measured ones on average, but both in gaps of over 3.5 eV were 0.8 too high; formation energies were 0.5 eV off for Schottky and Frenkel pairs, nearly all in halides, and a like calculation of neutral oxygen vacancies was 0.8 eV off. All those tests but the oxygen vacancies' had VASP's energies for the supercells, and not our DFT code's. The cells weren't relaxed again in our DFT code, which would usually change the energies only slightly. A capture's relaxation and emission peak are more sensitive to that."}, "notes": ["Charges from +3 to −3 were calculated, in a supercell of 54 atoms whose images lie 9.8 Å apart. There, at one mean-value k-point, away from Γ, VASP relaxed 15 defect structures with PBEsol, and then, with r²SCAN+rVV10, the best at each charge that the defect held. A relaxation stops, often at its first step in the second functional, once it is predicted to gain under 4 meV more in the first or 8 meV in the second, and that gain is counted. One that runs out of steps may have up to 50 meV left. The size correction (after Kumagai and Oba) uses a static permittivity of 4 to 47 by axis.", "The remaining notes are on the crystal's structure and ground state.", "The gap in r²SCAN+rVV10 is typically 20 to 30% too narrow, by our tests."], "caution": "Some of these results are doubtful; see the notes after them.", "values": {"host_band_gap_eV": 3.08, "stable_charges": [2, 1], "further_charges_may_be_stable": true, "transition_levels": [{"charges": "+2/+1", "above_valence_band_eV": 1.64, "below_conduction_band_eV": 1.45}], "formation_energy_with_fermi_level_at_valence_band_top_eV": {"+2": -0.82, "+1": 0.82}, "formation_energy_with_fermi_level_in_mid_gap_eV": 2.26, "growth_for_these_energies": {"chemical_potentials_from_elements_at_0_K_eV": {"Cu": -2.32}, "in_equilibrium_with": ["solid S₂I₂O₁₁ from the Materials Project", "solid CuSO₄ from the Materials Project", "solid S₄I₂O₁₅ from the Materials Project"]}, "unpaired_electrons": {"+2": 1, "+1": 0}, "capture_of_a_carrier": {"charge_before": 1, "captures": "hole", "zero_phonon_line_eV": 1.64, "relaxation_energy_eV": null, "mean_phonon_energy_meV": null, "huang_rhys_factor": null, "classical_barrier_to_nonradiative_capture_eV": null, "emission_peak_if_radiative_eV": null, "emission_width_at_300_K_eV": null}}, "structure": {"cell": {"a": 15.198, "b": 4.681, "c": 9.826, "beta": 125.14}, "sites": [["S", "4e", 0, 0.1852, 0.25], ["I", "8f", 0.1635, 0.2898, 0.7531], ["O", "8f", 0.0215, 0.3615, 0.1471], ["O", "8f", 0.0947, 0.0025, 0.3686], ["O", "8f", 0.2159, 0.4902, 0.1417]], "relaxed_in": "r²SCAN+rVV10", "starting_structure": "a calculated one from the Materials Project"}, "ground_state": {"method": "r²SCAN+rVV10", "program": "our DFT code", "energy_above_hull_meV_per_atom": 0, "magnetic_order": "none"}, "notes_on_the_results": {"notes": ["Aligned by the mean electrostatic potential, HSE06's valence-band top lies 0.58 eV below r²SCAN+rVV10's, and its conduction-band bottom 0.30 eV above r²SCAN+rVV10's, whose gap is 2.21 eV with the supercell's settings. These values leave out spin–orbit coupling, which narrows the ground state's gap by 0.10 eV. Unless it is said below, a deep level stays put while those edges move, so its depth changes by that edge's shift.", "The formation energies and levels are from single points in our DFT code with r²SCAN+rVV10, at the same k-point, on the structures that VASP relaxed: the perfect cell's and the defect's at charges of +3, +2, +1, 0, −1, −2 and −3. The elements' energies are our DFT code's too, as the chemical potentials are. The structures, the spins, the orbitals that decide which states count and the relaxation that follows a capture are VASP's. So are r²SCAN's own gap and band edges above, and the energy by which the perfect crystal traps a carrier, which therefore compares only roughly with the energies here.", "It isn't clear whether one of its orbitals shifts with a band edge from r²SCAN to HSE06, which leaves its level (+3/+2) unsettled.", "At a charge of +1, it has 4 O at 2.05 to 2.08 Å. At a charge of +2, with one unpaired electron and 65% of the atoms' spin on one Cu, it has 4 O at 1.97 Å. At a charge of +3, it has 4 O at 1.92 to 2.06 Å. At a charge of −3, it has 3 O at 1.96 to 2.16 Å, and 4 O atoms have moved 0.7 to 0.9 Å off their sites.", "At a charge of −1 it or the atoms near it can rearrange, but the best such structure that was found misses being stable by 0.14 eV where it comes nearest: it has 4 O at 2.08 to 2.23 Å and 1 I at 2.53 Å, and 2 O atoms have moved 0.7 to 0.8 Å off their sites.", "By these energies the crystal can't form from I₂ and O₂ at 1000 K and 1 bar (−1.06 eV for I and −1.10 eV for O), so the growth that needs the least of those gases is taken, whether or not it is the best. From its element at 0 K, whatever else that would form, it costs 2.32 eV less.", "At a charge of +1 the defect can capture a hole from the valence-band top, which frees 1.64 eV. The energy that the atoms then give to phonons is uncertain, since before they move the captured carrier may lie partly in a band, so it isn't given, and nor is what follows from it. Any error in HSE06's gap passes into these energies. Transitions within Cu's own d or f shells weren't calculated. The hole is taken from its band's edge, though by this method it first traps itself in this crystal, by 0.56 eV, which would lower the zero-phonon line by as much.", "At a charge of −1 and −3 at least one starting structure didn't settle, or rearranged the whole cell, and is left out. Where Cu has a partly filled d or f shell, its levels are less sure, since r²SCAN misplaces such a shell.", "At a charge of +3, but for the move of the valence-band top to HSE06's, holes are bound hardly more deeply than in the perfect crystal, if at all, and may lie on the host. So that charge isn't counted. A charge more negative than −1 would be unusual for this defect, and isn't counted. Its last electrons may be trapped on the host's atoms beside it. Whether a charge more positive than +2 is stable isn't known, since that turns on an energy that this method can't give. Whether a charge more negative than +1 is stable isn't known, since that turns on an energy that this method can't give.", "With the Fermi level near enough to the valence-band top its energy may be below zero, and if so it would form until it had pushed the Fermi level back.", "Each charge's spin was chosen at a k-point that splits degenerate levels, and in PBEsol unless another came close there, so a higher one may be the true one. Only its likeliest places were calculated, so a lower one may have been missed. Only the nearest neighbours are listed, so longer bonds may be left out. HSE06 often makes so wide a gap too narrow, by a few tenths of an eV or, in the widest, by over 2 eV, so levels may lie further from one edge or both than is given, and one just inside the true gap may be missed. The edges' error also passes into the formation energies of charged states, and of those with a shallow or localised carrier.", "At one or more charges, the potentials at the distant atoms, on which the correction for the supercell's size is aligned, disagree among themselves. So that correction is unusually uncertain there, and the values that it's likeliest to spoil aren't given."]}, "run_times": {"this_property": ["Our DFT code, r²SCAN single point (18 atoms, 40 k-points): 10 s on 4 vCPUs (AMD EPYC).", "Our DFT code, r²SCAN single point (18 atoms, 135 k-points): 12 s on 16 vCPUs (AMD EPYC).", "Our DFT code, r²SCAN single point with band energies (18 atoms, 40 k-points, bands at 86 k-points): 11 s on 16 vCPUs (AMD EPYC).", "Our DFT code, r²SCAN single point with band energies, 2 runs (18 atoms, 40 k-points): 13 s (bands at 18 k-points) and 17 s (bands at 26 k-points) on 4 vCPUs (AMD EPYC).", "Our DFT code, HSE06 single point with band energies (18 atoms, 45 k-points, bands at 5 k-points): 2.6 min on 16 vCPUs (AMD EPYC).", "Our DFT code, r²SCAN single point with band energies (18 atoms, 81 k-points, bands at 4 k-points): 16 s on 4 vCPUs (AMD EPYC).", "Our DFT code, r²SCAN DFPT Γ-point phonons, permittivity and Born charges with their ground state (18 atoms, 60 k-points, further k-points of its own for the field's response): 72 s on 16 vCPUs (AMD EPYC).", "Our DFT code, r²SCAN DFPT Γ-point phonons with their ground state (18 atoms, 225 k-points): 93 s on 16 vCPUs (AMD EPYC).", "pydefect, finite-size charge corrections, 21 runs: 2 to 4 s each on 4 vCPUs (Intel Xeon), summing to 54 s.", "Our DFT code, r²SCAN+rVV10 single point, 8 runs (1 k-point): from 26 s (54 atoms) to 56 s (55 atoms, spin-polarised, charged cell) on 4 vCPUs (Intel Xeon), summing to 4.8 min.", "Our DFT code, r²SCAN+rVV10 single point with band energies (18 atoms, 81 k-points, bands at 4 k-points): 29 s on 4 vCPUs (Intel Xeon).", "Its runs, timed or not, include those on the perfect crystal, and any on an element, but not those behind its hull of competing phases."]}}